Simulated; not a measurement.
{"formula": "BaP2", "space_group": "P2_1/c", "property": "infrared spectrum", "method": {"name": "r²SCAN+rVV10, from the harmonic vibrations at Γ and the Born charges, with the response to a field in r²SCAN", "program": "dft", "known_error": "In our tests of r²SCAN on 200 measured infrared and Raman lines of 41 crystals, half of the frequencies were within 1.6% and nine in ten within 7%, soft ones worst, but no intensity was compared with a measurement."}, "notes": ["By symmetry, the optical modes are 12Ag + 12Bg, seen in Raman spectra alone; and 14Au + 13Bu, seen in infrared spectra alone.", "Only a few kinds of bond are examined in naming a mode's motion, so it may also stretch others.", "The lines are at their harmonic, transverse frequencies. Stability away from Γ wasn't calculated. Intensities are areas, averaged over directions and for a mole of the formula as it's written. A relative one has the largest as 100, and is null where symmetry forbids the line. Brackets give the direction of the field that is absorbed. Only the main shares of the kinetic energy are given."], "caution": "Some of these results are doubtful; see the notes after them.", "structure": {"cell": {"a": 6.372, "b": 12.17, "c": 7.711, "beta": 126.73}, "sites": [["Ba", "2a", 0, 0, 0], ["Ba", "4e", 0.2731, 0.1611, 0.6666], ["P", "4e", 0.1764, 0.7054, 0.3473], ["P", "4e", 0.32, 0.6263, 0.9686], ["P", "4e", 0.4319, 0.6075, 0.3045]], "relaxed_in": "r²SCAN+rVV10", "starting_structure": "a calculated one from the Materials Project"}, "values": {"infrared_active_lines": 27, "strongest_line_cm-1": 151, "its_intensity_km_per_mol": 202, "total_intensity_km_per_mol": 608, "highest_polar_longitudinal_frequency_cm-1": 421, "lines": [{"frequency_cm-1": 2, "symmetry": "Bu (⊥ b)", "relative_intensity": 0, "raman_active": false, "kinetic_energy": "Ba 51%, P 49%"}, {"frequency_cm-1": 43, "symmetry": "Ag", "relative_intensity": null, "raman_active": true, "kinetic_energy": "Ba 79%, P 21%"}, {"frequency_cm-1": 45, "symmetry": "Au (∥ b)", "relative_intensity": 2, "raman_active": false, "kinetic_energy": "Ba 81%, P 19%"}, {"frequency_cm-1": 55, "symmetry": "Ag", "relative_intensity": null, "raman_active": true, "kinetic_energy": "Ba 74%, P 26%"}, {"frequency_cm-1": 57, "symmetry": "Au (∥ b)", "relative_intensity": 3, "raman_active": false, "kinetic_energy": "Ba 90%"}, {"frequency_cm-1": 65, "symmetry": "Bu (⊥ b)", "relative_intensity": 1, "raman_active": false, "kinetic_energy": "Ba 91%"}, {"frequency_cm-1": 65, "symmetry": "Bg", "relative_intensity": null, "raman_active": true, "kinetic_energy": "Ba 93%"}, {"frequency_cm-1": 66, "symmetry": "Au (∥ b)", "relative_intensity": 0, "raman_active": false, "kinetic_energy": "Ba 90%"}, {"frequency_cm-1": 68, "symmetry": "Ag", "relative_intensity": null, "raman_active": true, "kinetic_energy": "Ba 86%"}, {"frequency_cm-1": 73, "symmetry": "Bu (⊥ b)", "relative_intensity": 3, "raman_active": false, "kinetic_energy": "Ba 95%"}, {"frequency_cm-1": 77, "symmetry": "Bg", "relative_intensity": null, "raman_active": true, "kinetic_energy": "Ba 86%"}, {"frequency_cm-1": 82, "symmetry": "Au (∥ b)", "relative_intensity": 3, "raman_active": false, "kinetic_energy": "Ba 83%, P 17%"}, {"frequency_cm-1": 86, "symmetry": "Bg", "relative_intensity": null, "raman_active": true, "kinetic_energy": "Ba 89%"}, {"frequency_cm-1": 87, "symmetry": "Au (∥ b)", "relative_intensity": 0, "raman_active": false, "kinetic_energy": "Ba 90%"}, {"frequency_cm-1": 88, "symmetry": "Bu (⊥ b)", "relative_intensity": 11, "raman_active": false, "kinetic_energy": "Ba 88%"}, {"frequency_cm-1": 106, "symmetry": "Au (∥ b)", "relative_intensity": 46, "raman_active": false, "kinetic_energy": "P 57%, Ba 43%"}, {"frequency_cm-1": 117, "symmetry": "Bu (⊥ b)", "relative_intensity": 33, "raman_active": false, "kinetic_energy": "Ba 57%, P 43%"}, {"frequency_cm-1": 124, "symmetry": "Ag", "relative_intensity": null, "raman_active": true, "kinetic_energy": "P 91%"}, {"frequency_cm-1": 125, "symmetry": "Bg", "relative_intensity": null, "raman_active": true, "kinetic_energy": "P 89%"}, {"frequency_cm-1": 132, "symmetry": "Ag", "relative_intensity": null, "raman_active": true, "kinetic_energy": "P 87%"}, {"frequency_cm-1": 137, "symmetry": "Bu (⊥ b)", "relative_intensity": 37, "raman_active": false, "kinetic_energy": "P 63%, Ba 37%"}, {"frequency_cm-1": 145, "symmetry": "Au (∥ b)", "relative_intensity": 24, "raman_active": false, "kinetic_energy": "P 84%, Ba 16%"}, {"frequency_cm-1": 146, "symmetry": "Ag", "relative_intensity": null, "raman_active": true, "kinetic_energy": "P 82%, Ba 18%"}, {"frequency_cm-1": 149, "symmetry": "Au (∥ b)", "relative_intensity": 2, "raman_active": false, "kinetic_energy": "P 89%"}, {"frequency_cm-1": 151, "symmetry": "Bu (⊥ b)", "relative_intensity": 100, "raman_active": false, "kinetic_energy": "P 70%, Ba 30%"}, {"frequency_cm-1": 154, "symmetry": "Bg", "relative_intensity": null, "raman_active": true, "kinetic_energy": "P 98%"}, {"frequency_cm-1": 161, "symmetry": "Bg", "relative_intensity": null, "raman_active": true, "kinetic_energy": "P 98%"}, {"frequency_cm-1": 168, "symmetry": "Bu (⊥ b)", "relative_intensity": 13, "raman_active": false, "kinetic_energy": "P 94%"}, {"frequency_cm-1": 170, "symmetry": "Ag", "relative_intensity": null, "raman_active": true, "kinetic_energy": "P 86%"}, {"frequency_cm-1": 178, "symmetry": "Au (∥ b)", "relative_intensity": 1, "raman_active": false, "kinetic_energy": "P 87%"}, {"frequency_cm-1": 179, "symmetry": "Bg", "relative_intensity": null, "raman_active": true, "kinetic_energy": "P 92%"}, {"frequency_cm-1": 208, "symmetry": "Au (∥ b)", "relative_intensity": 2, "raman_active": false, "kinetic_energy": "P 92%"}, {"frequency_cm-1": 211, "symmetry": "Bg", "relative_intensity": null, "raman_active": true, "kinetic_energy": "P 94%"}, {"frequency_cm-1": 214, "symmetry": "Bu (⊥ b)", "relative_intensity": 0, "raman_active": false, "kinetic_energy": "P 96%"}, {"frequency_cm-1": 217, "symmetry": "Ag", "relative_intensity": null, "raman_active": true, "kinetic_energy": "P 95%"}, {"frequency_cm-1": 235, "symmetry": "Au (∥ b)", "relative_intensity": 0, "raman_active": false, "kinetic_energy": "P 95%"}, {"frequency_cm-1": 245, "symmetry": "Bg", "relative_intensity": null, "raman_active": true, "kinetic_energy": "P 98%"}, {"frequency_cm-1": 249, "symmetry": "Bu (⊥ b)", "relative_intensity": 1, "raman_active": false, "kinetic_energy": "P 97%"}, {"frequency_cm-1": 254, "symmetry": "Ag", "relative_intensity": null, "raman_active": true, "kinetic_energy": "P 98%"}, {"frequency_cm-1": 367, "symmetry": "Bu (⊥ b)", "relative_intensity": 2, "raman_active": false, "kinetic_energy": "P 100%", "motion": "stretches P–P"}, {"frequency_cm-1": 368, "symmetry": "Au (∥ b)", "relative_intensity": 4, "raman_active": false, "kinetic_energy": "P 100%", "motion": "stretches P–P"}, {"frequency_cm-1": 372, "symmetry": "Ag", "relative_intensity": null, "raman_active": true, "kinetic_energy": "P 100%", "motion": "stretches P–P"}, {"frequency_cm-1": 373, "symmetry": "Bg", "relative_intensity": null, "raman_active": true, "kinetic_energy": "P 100%", "motion": "stretches P–P"}, {"frequency_cm-1": 392, "symmetry": "Bu (⊥ b)", "relative_intensity": 1, "raman_active": false, "kinetic_energy": "P 100%", "motion": "stretches P–P"}, {"frequency_cm-1": 395, "symmetry": "Ag", "relative_intensity": null, "raman_active": true, "kinetic_energy": "P 100%", "motion": "stretches P–P"}, {"frequency_cm-1": 407, "symmetry": "Au (∥ b)", "relative_intensity": 7, "raman_active": false, "kinetic_energy": "P 100%", "motion": "stretches P–P"}, {"frequency_cm-1": 407, "symmetry": "Bg", "relative_intensity": null, "raman_active": true, "kinetic_energy": "P 100%", "motion": "stretches P–P"}, {"frequency_cm-1": 411, "symmetry": "Au (∥ b)", "relative_intensity": 0, "raman_active": false, "kinetic_energy": "P 100%", "motion": "stretches P–P"}, {"frequency_cm-1": 416, "symmetry": "Bg", "relative_intensity": null, "raman_active": true, "kinetic_energy": "P 100%", "motion": "stretches P–P"}, {"frequency_cm-1": 421, "symmetry": "Bu (⊥ b)", "relative_intensity": 0, "raman_active": false, "kinetic_energy": "P 100%", "motion": "stretches P–P"}, {"frequency_cm-1": 424, "symmetry": "Ag", "relative_intensity": null, "raman_active": true, "kinetic_energy": "P 100%", "motion": "stretches P–P"}]}, "ground_state": {"method": "r²SCAN+rVV10", "program": "dft", "energy_above_hull_meV_per_atom": 0, "magnetic_order": "none"}, "notes_on_the_results": {"notes": ["The Born charges, as means over directions and each element's atoms, are 2.85 for Ba and −1.43 for P. A line's dipole needn't follow from the mean Born charges, since their principal values run from 2.27 to 3.44 for Ba and from −1.91 to −0.55 for P.", "The polar mode at 2 cm⁻¹ is so soft that a small error in the forces would move it far.", "The lowest vibration at Γ, at 2 cm⁻¹, is too near zero to tell whether the crystal would distort.", "The remaining notes are on the crystal's structure and ground state.", "At its size, the gap in r²SCAN+rVV10 is typically 20 to 40% too narrow, by our tests, and can be under half the real one."]}, "run_times": {"this_property": ["r²SCAN+rVV10 finite-difference Γ-point phonons with their ground state, 2 runs (18 atoms): 4.9 min (84 k-points) and 17 min (324 k-points) on 16 vCPUs (AMD EPYC).", "r²SCAN DFPT permittivity and Born charges with their ground state (18 atoms, 84 k-points, further k-points of its own for the field's response): 1.8 min on 16 vCPUs (AMD EPYC).", "Together these used 6.2 vCPU-hours."]}}